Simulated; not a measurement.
{"formula": "ZnC2O4N4H6", "space_group": "Pc", "property": "lattice thermal conductivity", "of": {"temperature_K": 300}, "method": {"name": "the phonons' Boltzmann equation with three-phonon, four-phonon and isotope scattering, and wave-like tunnelling between branches, on forces from r²SCAN+rVV10", "program": "The DFT code, phono3py 4.13 and FourPhonon 1.3, with our own scripts for the force constants", "known_error": "In our tests near 300 K, some in PBEsol, crystals that were too anharmonic for this method or had imaginary modes came out at 0.3 to 4 times the measured value."}, "notes": ["An element's sites are numbered in the order in which the structure lists them.", "Wavevectors q are in the reciprocal axes of the conventional cell.", "The remaining notes are on the crystal's structure and ground state.", "The gap in r²SCAN+rVV10 is typically 20 to 30% too narrow, by our tests."], "caution": "Some of these results are doubtful; see the notes after them.", "structure": {"cell": {"a": 6.518, "b": 5.007, "c": 8.949, "beta": 108.02}, "sites": [["Zn", "2a", -0.0094, 0.2176, 0.005], ["C", "2a", 0.1756, 0.1063, 0.325], ["C", "2a", 0.6937, 0.39, 0.7241], ["O", "2a", 0.0279, 0.0092, 0.2106], ["O", "2a", 0.236, 0.0008, 0.4616], ["O", "2a", 0.603, 0.4956, 0.0956], ["O", "2a", 0.8584, 0.4817, 0.8302], ["N", "2a", 0.1935, 0.4741, 0.1624], ["N", "2a", 0.2816, 0.3298, 0.3028], ["N", "2a", 0.6017, 0.1583, 0.7565], ["N", "2a", 0.713, 0.01, 0.8905], ["H", "2a", 0.1211, 0.3549, 0.6843], ["H", "2a", 0.3175, 0.4777, 0.6198], ["H", "2a", 0.3854, 0.4229, 0.398], ["H", "2a", 0.4932, 0.0611, 0.6664], ["H", "2a", 0.6165, 0.0125, 0.4599], ["H", "2a", 0.7542, 0.1749, 0.3588]], "relaxed_in": "r²SCAN+rVV10", "starting_structure": "a measured one from the Crystallography Open Database"}, "values": {"conductivity_W_per_m_K": null}, "ground_state": {"method": "r²SCAN+rVV10", "program": "dft", "energy_above_hull_meV_per_atom": 122, "magnetic_order": "none"}, "notes_on_the_results": {"notes": ["The conductivity isn't settled, since the calculation gives its phonons a mean width of 11.4% of their frequencies, which is too wide for the method, whose limit is 8%. That width may be the method's error, since the crystal has stiff bonds, with phonons up to 3481 cm⁻¹, and where such bonds swing, as in a molecular ion, this method can overstate four-phonon scattering. Without four-phonon scattering, whose calculated rates are unsure once they are so high, the mean width would be 3.1%. The fitted force constants give no imaginary phonon.", "Much of the heat would pass by tunnelling between modes, which this method overestimates in a crystal of weakly bound layers, chains or molecules. The solution itself came to 1.30 W/(m K), as a mean over directions. That and the figures below may be far off, and count as no values. In our tests, crystals that were too anharmonic mostly came out at 0.4 to 0.9 times their measured conductivities, but CuI at 4 times. The force constants were fitted to the forces in 142 randomly displaced supercells, with Born charges found by perturbation theory with r²SCAN.", "By direction, the solution came to 1.28 W/(m K) along a, 1.20 along b and 1.33 along c, and its principal values are 1.20, 1.21 and 1.48. The lowest lies along b. The lowest isn't settled, since much of it is tunnelling between modes, which this method overestimates across weakly bound layers or chains. The middle principal value, 1.21, may be too high, since 60% of it is tunnelling between modes, which this method overestimates across weakly bound chains or molecules.", "The heat capacity is 2.23 MJ/(m³ K). In displacements as large as classical thermal motion's, the cubic forces are 13% of the harmonic ones. The strongest bonds set that figure, which says little of a loosely held atom. Over all the modes, most of which carry little heat, the phonons' widths are on average 11.4% of their frequencies, and would be 3.1% without four-phonon scattering. Four-phonon collisions make 34% of the scattering of those that carry the heat.", "Half of the heat is carried by phonons below 43 cm⁻¹, and nine tenths below 102, in a spectrum that reaches 3481 and whose widest gap runs from 1676 to 3281. Half is carried by free paths of over 9.1 nm, in modes that hold 0.61% of the heat capacity. Half is carried by phonons that are faster than 2.3 km/s, and half by those that live longer than 3.5 ps. These medians follow whichever modes still carry the heat, so more scattering can raise them.", "By frequency, in steps of 20 cm⁻¹ from zero, the shares of the heat are 3, 41, 29, 12, 4, 2, 1, 1, 1 and 1%, with 5% above 200. By branch, counted from the lowest at each wavevector, the first 6 carry 26, 32, 23, 5, 3 and 1%, and the other 96 together 10%.", "These are the 8 modes with the largest shares of the heat on this mesh of 175 wavevectors, each with its number of equivalent wavevectors, its frequency, speed and lifetime, and their joint share: branch 3 at q = (1/5, 0, 0), ×2, 53 cm⁻¹, 4.5 km/s, 4.5 ps, 5.2%; branch 1 at q = (1/5, 0, −1/5), ×2, 29 cm⁻¹, 2.9 km/s, 10 ps, 4.8%; branch 1 at q = (0, 0, 1/5), ×2, 18 cm⁻¹, 2.4 km/s, 14 ps, 3.4%; branch 2 at q = (1/5, 0, 0), ×2, 29 cm⁻¹, 2.5 km/s, 9.2 ps, 3.4%; branch 1 at q = (0, 1/7, 0), ×2, 21 cm⁻¹, 2.2 km/s, 12 ps, 3.3%; branch 3 at q = (0, 1/7, 0), ×2, 43 cm⁻¹, 4.1 km/s, 3.6 ps, 3.2%; branch 3 at q = (0, 1/7, 1/5), ×4, 55 cm⁻¹, 3.9 km/s, 2.4 ps, 3.1%; branch 3 at q = (0, 0, 1/5), ×2, 39 cm⁻¹, 4.7 km/s, 3.4 ps, 3.0%. The modes nearest Γ also stand for the longer waves that the mesh misses, so their shares, and those of the lowest frequencies, depend on the mesh. The four-phonon rates are sampled at random, so the lifetime and share of a mode that is scattered mostly that way can be far off.", "It would be 31% higher without four-phonon scattering, the same with one isotope of each element, and the same by relaxation times. Tunnelling between modes gives 54% of it, or 0.70 W/(m K), which is left out of the shares of the heat above. Our own correction for the longest sound waves, which phono3py's mesh samples poorly, gives 10% of the conductivity. In grains of 100 nm, whose walls scatter every phonon, it is 1.22 W/(m K), or 94% as much. That includes 0.70 W/(m K) of tunnelling, which was calculated again with the walls' scattering added to the modes' widths. Of the heat in those grains, tunnelling aside, half is carried below 46 cm⁻¹ and nine tenths below 115, and the lowest three branches carry 78%. Tunnelling isn't calculated again for the mean values without four-phonon scattering and with one isotope of each element, but is held at 0.70 W/(m K).", "By the fitted force constants, the lowest optical mode at Γ is 83 cm⁻¹, with 56% of its kinetic energy on Zn, 23% on O (12% on O2) and 12% on N; and the lowest mode of the waves that double the cell, at q = (1/2, 0, 0), is 36 cm⁻¹, moving the atoms mostly along c, with 50% of its kinetic energy on Zn, 23% on O and 18% on N. Under 40 cm⁻¹ the fit can be off by tens of cm⁻¹, and can hide a weak instability. A mode can be low because its atoms are heavy, so these shares needn't show which atom is held most loosely.", "At 300 K its phonons are strongly damped. Heat then also shifts their frequencies, which is left out, and can change the value by a third or more. The widths and the four-phonon share may be too high, and the conductivity too low, since the crystal has stiff bonds, with phonons up to 3481 cm⁻¹, and where such bonds swing, as in a molecular ion, this method can overstate four-phonon scattering. Hydrogen's zero-point motion is large, and its effect on the force constants is left out. In our test, r²SCAN gave LiH 1.5 times its measured conductivity, and NaH 3 times a pressed pellet's.", "A separate calculation of its harmonic spectrum, by frozen waves, found no imaginary mode at its own wavevectors.", "The remaining notes are on the crystal's structure and ground state.", "Its volume ends 6% smaller than in the measured structure from which it began. The calculation leaves out thermal and zero-point expansion."]}, "run_times": {"this_property": ["Drawing of randomly displaced supercells: 10 s on 4 vCPUs (AMD EPYC).", "r²SCAN+rVV10 single point, 146 runs: from 7 s (102 atoms, 4 k-points) to 37 s (170 atoms, 4 k-points) on 16 vCPUs, summing to 36 min.", "r²SCAN DFPT permittivity and Born charges with their ground state (34 atoms, 36 k-points, further k-points of its own for the field's response): 19 s on 4 vCPUs (AMD EPYC 9R45).", "phono3py and FourPhonon, phonon Boltzmann transport with three-phonon scattering and randomly sampled four-phonon processes, after a fit of force constants to given forces (34 atoms, 175 three-phonon q-points): 32 min on 32 vCPUs (Intel Xeon).", "Together these used 27 vCPU-hours."]}}